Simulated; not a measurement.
{"formula": "Y6Al2N", "space_group": "Fm-3m", "property": "electric field gradients and quadrupole couplings", "method": {"name": "r²SCAN", "program": "dft", "known_error": "In our tests on 74 crystals, 83 quadrupole couplings of various elements lay typically 10% from the measured ones, and within 25% four times in five, though small ones can be far off."}, "notes": ["The gradients are for atoms at rest. Vzz is the tensor's principal value of largest size."], "values": {"sites": {"Y": {"Vzz_1e21_V_per_m2": -9.35, "asymmetry": 0.0, "Vzz_axis": "along ⟨100⟩ (towards a neighbouring N)"}, "Al": {"Vzz_1e21_V_per_m2": 0.0}, "N": {"Vzz_1e21_V_per_m2": 0.0}}}, "structure": {"cell": {"a": 9.609}, "sites": [["Y", "24e", 0.2449, 0, 0], ["Al", "8c", 0.25, 0.25, 0.25], ["N", "4a", 0, 0, 0]], "relaxed_in": "r²SCAN", "starting_structure": "a calculated one from the Alexandria database"}, "ground_state": {"method": "r²SCAN", "program": "dft", "energy_above_hull_meV_per_atom": 76, "magnetic_order": "none"}, "notes_on_the_results": {"notes": ["Among the atoms of Y, Vzz lies along 3 different directions."]}, "run_times": {"this_property": ["r²SCAN single point with electric field gradients, 2 runs (9 atoms): 9 s (1,024 k-points) and 16 s (12×12×12 k-mesh) on 4 vCPUs (AMD EPYC)."]}}